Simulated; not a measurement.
{"formula": "V2PdN", "space_group": "R3m", "property": "relaxed structure and formation energy", "method": {"name": "r²SCAN", "program": "dft", "known_error": "On compounds other than oxides and halides in our tests, it missed measured formation enthalpies by 0.06 eV per atom and volumes by 1.6% on average. Its competing phases and elements may have used any of our builds. Put on one zero, their energies agreed within 0.13 meV per atom in nine of ten, but about one magnetic run in fifty ended in another state."}, "notes": ["A learned potential took the relaxation's first steps, and DFT finished it. No distortion of lower symmetry was looked for, except any that an order of spins or orbitals brings, so the crystal may be unstable against one.", "The hull is built from a list of measured and predicted phases of these elements, in the same method. Most of those were relaxed by a learned potential and then loosely by DFT, which in a few left the potential's cell as it was.", "In our tests the cohesive energies of 22 transition metals missed by 0.4 eV per atom on average, and a compound carries its elements' errors in proportion.", "The states at the Fermi level are averaged over about 0.1 eV.", "A label such as V1 counts that element's sites, in the structure's order.", "The formation energy is relative to bcc V, fcc Pd (ferromagnetic in r²SCAN, unlike the real metal; the moments lower that metal by about 10 meV per Pd atom) and N₂ molecules.", "Our list of phases has no other structure of this formula, so none was compared."], "values": {"formation_energy_eV_per_atom": -0.789, "energy_above_hull_meV_per_atom": 77, "cohesive_energy_eV_per_atom": 5.35, "band_gap_eV": 0.0, "states_at_fermi_level_per_eV_per_atom": 0.58, "unenhanced_sommerfeld_coefficient_mJ_per_K2_per_mol_of_atoms": 1.37, "density_g_per_cm3": 8.03, "volume_Å3_per_atom": 11.5, "magnetic_order": "none", "dimensions_of_bonding": 3, "is_polar": true, "nearest_neighbours_Å": {"V–N": 1.97, "V–Pd": 2.71}, "neighbours": {"V1": "3 N at 1.98 Å, 3 Pd at 2.71 Å and 9 V (3 at 2.73 and 6 at 2.86 Å)", "V2": "3 N at 1.97 Å, 3 Pd at 2.72 Å and 9 V (3 at 2.73 and 6 at 2.86 Å)", "Pd": "6 V (3 at 2.71 and 3 at 2.72 Å) and 6 Pd at 2.86 Å", "N": "6 V (3 at 1.97 and 3 at 1.98 Å) [NV₆ octahedron]"}, "lowest_mixture_of_other_formulas": [{"formula": "V2N", "space_group": "P-31m", "share_of_atoms": 0.375, "formation_energy_eV_per_atom": -1.094, "structure_is_from": "the Materials Project"}, {"formula": "VPd2", "space_group": "Immm", "share_of_atoms": 0.375, "formation_energy_eV_per_atom": -0.314, "structure_is_from": "the Materials Project"}, {"formula": "VN", "space_group": "P-6m2", "share_of_atoms": 0.25, "formation_energy_eV_per_atom": -1.355, "structure_is_from": "the Materials Project"}], "energy_above_that_mixture_meV_per_atom": 77}, "structure": {"cell": {"a": 2.863, "c": 19.437}, "sites": [["V", "3a", 0, 0, 0], ["V", "3a", 0, 0, 0.2217], ["Pd", "3a", 0, 0, 0.4436], ["N", "3a", 0, 0, 0.6106]], "relaxed_in": "r²SCAN", "before_relaxation": {"source": "a calculated one from the Alexandria database", "space_group": "R3m", "cell": {"a": 2.892, "c": 19.557}, "sites": [["V", "3a", 0, 0, 0], ["V", "3a", 0, 0, 0.2224], ["Pd", "3a", 0, 0, 0.4438], ["N", "3a", 0, 0, 0.6108]]}}, "notes_on_the_results": {"notes": ["Through its 3 N, each V shares edges with 3 V, and corners with 9 V (V–N–V 93 to 180°). That count leaves out Pd.", "No state is clearly lower than this one, of those found from ten collinear starts."]}, "run_times": {"relaxation_and_ground_state": ["The learned potential PET-OMat, first guess at the structure, which DFT may not use (4 atoms): 7 s on 4 vCPUs (AMD EPYC).", "r²SCAN single point, 16 runs: from 8 s (4 atoms, 784 k-points, light settings) to 94 s (8 atoms, 392 k-points, spin-polarised, light settings) on 4 vCPUs, summing to 9.8 min.", "r²SCAN single point, 2 runs (spin-polarised): 29 s (16 atoms, 200 k-points, light settings) and 2.4 min (8 atoms, 3,136 k-points) on 16 vCPUs (Intel Xeon).", "r²SCAN relaxation (4 atoms, 1,024 k-points, 5 steps): 14 s on 4 vCPUs (AMD EPYC).", "r²SCAN relaxation, 2 runs (4 atoms, 4 steps): 12 s (5,488 k-points) and 35 s (6,272 k-points) on 16 vCPUs.", "r²SCAN single point with band energies (4 atoms, 968 k-points, bands at 525 k-points): 18 s on 4 vCPUs (AMD EPYC).", "Together these used 1.7 vCPU-hours."]}}